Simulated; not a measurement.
{"formula": "SrCuBr3", "space_group": "Pna2_1", "property": "electric field gradients and quadrupole couplings", "method": {"name": "r²SCAN+rVV10", "program": "dft", "known_error": "In our tests on 74 crystals, 83 quadrupole couplings of various elements lay typically 10% from the measured ones, and within 25% four times in five, though small ones can be far off."}, "notes": ["The gradients are for atoms at rest. Vzz is the tensor's principal value of largest size. A coupling is the size of eQVzz/h, for the isotope's tabulated quadrupole moment Q (Stone, IAEA, INDC(NDS)-0833, 2021). A site's number counts its element's sites in the structure's order.", "The remaining notes are on the crystal's structure and ground state.", "r²SCAN binds monovalent Cu in halides too weakly against divalent Cu and the metal, by 0.3 to 0.5 eV for each Cu atom in our tests against measurement. So it makes the real CuCl, CuBr and CuI unstable, and halides with less Cu too stable.", "r²SCAN+rVV10 puts Cu's and Ag's filled d levels too high, so such a compound's gap is typically 1 to 2 eV too narrow, and can close."], "caution": "Some of these results are doubtful; see the notes after them.", "structure": {"cell": {"a": 7.965, "b": 6.957, "c": 9.957}, "sites": [["Sr", "4a", 0.1188, 0.0579, 0], ["Cu", "4a", 0.152, 0.5912, 0.1606], ["Br", "4a", 0.046, 0.3453, 0.4936], ["Br", "4a", 0.1709, 0.8277, 0.6929], ["Br", "4a", 0.1863, 0.8477, 0.3175]], "relaxed_in": "r²SCAN+rVV10", "starting_structure": "a calculated one from the Alexandria database"}, "values": {"sites": {"Sr": {"Vzz_1e21_V_per_m2": -3.06, "asymmetry": 0.26, "isotope": "87Sr", "quadrupole_coupling_size_MHz": 22.6, "highest_NQR_line_MHz": 3.74}, "Cu": {"Vzz_1e21_V_per_m2": 9.06, "asymmetry": 0.1, "Vzz_axis": "at 86° to its shortest bond (to Br)", "isotope": "63Cu", "quadrupole_coupling_size_MHz": 48.2, "highest_NQR_line_MHz": 24.1}, "Br1": {"Vzz_1e21_V_per_m2": 14.9, "asymmetry": 0.84, "isotope": "79Br", "quadrupole_coupling_size_MHz": 111, "highest_NQR_line_MHz": 61.6}, "Br2": {"Vzz_1e21_V_per_m2": 12.6, "asymmetry": 0.34, "isotope": "79Br", "quadrupole_coupling_size_MHz": 93.8, "highest_NQR_line_MHz": 47.8}, "Br3": {"Vzz_1e21_V_per_m2": 10.9, "asymmetry": 0.55, "isotope": "79Br", "quadrupole_coupling_size_MHz": 81.2, "highest_NQR_line_MHz": 42.6}}}, "ground_state": {"method": "r²SCAN+rVV10", "program": "dft", "energy_above_hull_meV_per_atom": 39, "magnetic_order": "none"}, "notes_on_the_results": {"notes": ["Among the atoms of Cu, Vzz lies along 4 different directions.", "By Löwdin's projections, Cu's d orbitals hold 9.88 electrons, and dxy + dx²−y² − (dxz + dyz)/2 − dz² is −0.02, with z along the axis of Vzz. These counts move charge from anions to cations, so they compare only between sites with like neighbours, and to about 0.03 electron. A positive imbalance makes Vzz more positive, but uneven p orbitals, which aren't counted, often outweigh it.", "Where the asymmetry is near 1, Vzz's sign and axis say little."]}, "run_times": {"this_property": ["r²SCAN+rVV10 single point with electric field gradients (20 atoms, 72 k-points): 19 s on 16 vCPUs (Intel Xeon).", "r²SCAN+rVV10 single point (20 atoms, 72 k-points): 20 s on 16 vCPUs (AMD EPYC).", "Together these used 10 vCPU-minutes."]}}